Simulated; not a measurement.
{"formula": "YPd3Au3", "space_group": "R-3", "property": "relaxed structure and formation energy", "method": {"name": "r²SCAN", "program": "dft", "known_error": "On alloys and other crystals with few anions or none in our tests, it missed measured formation enthalpies by 0.05 eV per atom and volumes by 1.5% on average. Its competing phases and elements may have used any of our builds. Put on one zero, their energies agreed within 0.13 meV per atom in nine of ten, but about one magnetic run in fifty ended in another state."}, "notes": ["A learned potential took the relaxation's first steps, and DFT finished it. No distortion of lower symmetry was looked for, except any that an order of spins or orbitals brings, so the crystal may be unstable against one.", "The values with spin–orbit coupling rest on a further run, with no atom moved. All the others leave it out.", "The hull is built from a list of measured and predicted phases of these elements, in the same method. Most of those were relaxed by a learned potential and then loosely by DFT, which in a few left the potential's cell as it was.", "In our tests the cohesive energies of 22 transition metals missed by 0.4 eV per atom on average, and a compound carries its elements' errors in proportion.", "The states at the Fermi level are averaged over about 0.1 eV.", "The formation energy is relative to hcp Y (ferromagnetic in r²SCAN, unlike the real metal; the moments lower that metal by about 40 meV per Y atom), fcc Pd (ferromagnetic in r²SCAN, unlike the real metal; the moments lower that metal by about 10 meV per Pd atom) and fcc Au.", "Our list of phases has no other structure of this formula, so none was compared."], "structure": {"cell": {"a": 7.686, "c": 14.408}, "sites": [["Y", "6c", 0, 0, 0.2394], ["Pd", "18f", 0.0433, 0.2392, 0.9218], ["Au", "18f", 0.0354, 0.2384, 0.4193]], "relaxed_in": "r²SCAN", "before_relaxation": {"source": "a calculated one from the Alexandria database", "space_group": "R-3", "cell": {"a": 7.76, "c": 14.516}, "sites": [["Y", "6c", 0, 0, 0.2397], ["Pd", "18f", 0.0431, 0.2389, 0.9216], ["Au", "18f", 0.0359, 0.2385, 0.4191]]}}, "values": {"formation_energy_eV_per_atom": -0.508, "energy_above_hull_meV_per_atom": 59, "cohesive_energy_eV_per_atom": 4.32, "band_gap_eV": 0.0, "states_at_fermi_level_per_eV_per_atom": 0.38, "unenhanced_sommerfeld_coefficient_mJ_per_K2_per_mol_of_atoms": 0.9, "density_g_per_cm3": 13.51, "volume_Å3_per_atom": 17.55, "magnetic_order": "none", "formation_energy_with_spin_orbit_eV_per_atom": -0.509, "band_gap_with_spin_orbit_eV": 0.0, "states_at_fermi_level_with_spin_orbit_per_eV_per_atom": 0.41, "dimensions_of_bonding": 3, "is_polar": false, "nearest_neighbours_Å": {"Pd–Au": 2.79, "Y–Pd": 2.88}, "neighbours": {"Y": "6 Pd (3 at 2.88 and 3 at 2.91 Å) and 6 Au (3 at 2.92 and 3 at 3.11 Å) [cuboctahedron]", "Pd": "5 Au at 2.79 to 2.96 Å, 5 Pd (2 at 2.82, 2 at 2.94 and 1 at 3.07 Å) and 2 Y at 2.88 and 2.91 Å [cuboctahedron]", "Au": "5 Pd at 2.79 to 2.96 Å, 5 Au (2 at 2.89, 2 at 2.97 and 1 at 3.07 Å) and 2 Y at 2.92 and 3.11 Å [cuboctahedron]"}, "lowest_mixture_of_other_formulas": [{"formula": "YPd2Au3", "space_group": "Imm2", "share_of_atoms": 0.429, "formation_energy_eV_per_atom": -0.63, "structure_is_by_analogy": true}, {"formula": "YPd3Au2", "space_group": "Cmmm", "share_of_atoms": 0.286, "formation_energy_eV_per_atom": -0.648, "structure_is_from": "Alexandria"}, {"formula": "YPd6Au5", "space_group": "Cmmm", "share_of_atoms": 0.286, "formation_energy_eV_per_atom": -0.391, "structure_is_from": "OQMD"}], "energy_above_that_mixture_meV_per_atom": 59}, "notes_on_the_results": {"notes": ["No lower state came from starting with parallel spins."]}, "run_times": {"relaxation_and_ground_state": ["The learned potential PET-MAD, first guess at the structure, which DFT may not use (14 atoms): 5 s on 4 vCPUs (AMD EPYC).", "r²SCAN single point, 2 runs (14 atoms): 18 s (50 k-points, spin-polarised) and 20 s (162 k-points, light settings) on 4 vCPUs (Intel Xeon).", "r²SCAN single point, 3 runs (14 atoms): from 11 s (400 k-points) to 22 s (162 k-points, spin-polarised, light settings) on 16 vCPUs (Intel Xeon), summing to 46 s.", "r²SCAN relaxation (14 atoms, 162 k-points, 5 steps): 13 s on 16 vCPUs (Intel Xeon).", "r²SCAN single point with band energies (14 atoms, 175 k-points, bands at 172 k-points): 43 s on 16 vCPUs (Intel Xeon).", "r²SCAN single point with density of states (14 atoms, 80 k-points, 640-point k-mesh for the density of states): 21 s on 16 vCPUs (Intel Xeon).", "r²SCAN+SOC single point with density of states (14 atoms, 80 k-points, 640-point k-mesh for the density of states): 50 s on 16 vCPUs (Intel Xeon).", "Together these used 49 vCPU-minutes."]}}